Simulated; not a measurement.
{"formula": "Co2TiSe3", "space_group": "P2_1/m", "property": "Bader charges", "method": {"name": "r²SCAN+rVV10, with Bader's analysis of the density", "program": "our DFT code", "known_error": "In our tests on over 100 crystals, our DFT code's and VASP's mean charges of an element differed by 0.01 e in the median, and by about 0.3 e at most, in perchlorates, where our DFT code's match a calculation with all the electrons."}, "notes": ["Sites are numbered by element in the order of the structure's list, and are given only where an element's atoms differ by 0.05 e or more.", "A Bader charge is not an oxidation state: in a salt it's usually smaller, and in an alloy it also counts how the atoms share the space.", "Our own script averages the atoms' charges, and gives any maximum of the density on a bond between two like atoms of a non-metal or metalloid to those atoms.", "Electrons between the atoms, as in an electride, count as an atom's unless the density has a maximum there.", "The remaining notes are on the crystal's structure and ground state.", "Without a U, r²SCAN+rVV10 can turn an insulating sulfide or selenide with moments into a metal, as r²SCAN did GaV₄S₈ in our tests, though most such metals had no gap in HSE06 either.", "r²SCAN+rVV10 can give a metal moments that are too large, or that the real one lacks, and can choose the wrong order.", "r²SCAN puts the magnetic metals Cr, Fe and Co too low in energy beside many of their compounds, so this crystal's energy above the hull may be too high."], "caution": "The crystal's structure or ground state is in some doubt; see the notes after the results.", "structure": {"cell": {"a": 7.058, "b": 3.524, "c": 9.663, "beta": 103.14}, "sites": [["Co", "2e", 0.0349, 0.25, 0.4306], ["Co", "2e", 0.5896, 0.25, 0.0855], ["Ti", "2e", 0.2425, 0.25, 0.7102], ["Se", "2e", 0.5896, 0.25, 0.8363], ["Se", "2e", 0.7196, 0.25, 0.4892], ["Se", "2e", 0.9357, 0.25, 0.1748]], "relaxed_in": "r²SCAN+rVV10", "starting_structure": "a calculated one from the Alexandria database"}, "values": {"mean_charges_e": {"Co": 0.3, "Ti": 1.56, "Se": -0.72}, "charges_of_unlike_sites_e": {"Co1": 0.26, "Co2": 0.35, "Se1": -0.65, "Se2": -0.75, "Se3": -0.77}, "mean_basin_volumes_Å3": {"Co": 12.2, "Ti": 9.8, "Se": 27.6}}, "ground_state": {"method": "r²SCAN+rVV10", "program": "our DFT code", "energy_above_hull_meV_per_atom": 93, "magnetic_order": "antiferromagnetic", "kind_of_order_is_decided_in_this_method": false}, "notes_on_the_results": {"notes": ["The remaining notes are on the crystal's structure and ground state.", "The magnetic order is undecided, since the lowest states are too close to rank with confidence."]}, "run_times": {"this_property": ["Our DFT code, r²SCAN+rVV10 single point with Bader charges (24 atoms, 192 k-points, spin-polarised): 2.3 min on 16 vCPUs (AMD EPYC)."]}}